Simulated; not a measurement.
{"material": "amorphous Ge₂₄As₁₂Te₆₄", "nominal_atomic_percent": {"As": 12.0, "Ge": 24.0, "Te": 64.0}, "how_its_cells_were_made": "A learned potential (a NEP) cooled 6 melts of about 100 atoms (starting temperature 1200 K) at 0.7 K/ps, under 0.3 GPa, and another, PET-MAD, annealed them. VASP, in r²SCAN+rVV10 without spin, then relaxed each glass's atoms and volume at 0 K. The melts were cooled under a load, which was chosen to bring six trial glasses near their measured densities. So fast a quench leaves more disorder than a real glass has, and the composition may really crystallise or unmix.", "cell": "Number 2 of 6. One cell's values scatter about the glass's.", "atoms_in_the_cell": {"As": 12, "Ge": 24, "Te": 64}, "structure": {"method": "A learned potential's quench, last relaxed in r²SCAN+rVV10 by our DFT code.", "cubic_cell_side_angstrom": 14.936, "positions_angstrom": {"As": [[0.05, 5.82, 5.31], [11.42, 14.74, 13.66], [8.76, 8.34, 6.83], [7.62, 10.3, 5.72], [13.4, 13.55, 12.78], [5.96, 13.28, 8.01], [11.79, 7.65, 8.54], [9.52, 13.29, 12.93], [6.85, 4.28, 7.48], [10.49, 9.68, 7.94], [7.48, 6.04, 9.28], [8.0, 11.8, 7.72]], "Ge": [[7.06, 10.17, 9.35], [7.03, 0.4, 7.08], [10.93, 2.12, 2.99], [10.72, 3.49, 14.16], [4.84, 0.12, 3.32], [13.86, 13.63, 10.32], [14.37, 10.44, 8.49], [14.84, 9.21, 10.55], [2.86, 6.08, 11.78], [9.13, 13.66, 4.22], [7.13, 7.08, 1.99], [3.7, 6.44, 3.89], [4.39, 9.81, 2.4], [6.11, 6.91, 13.14], [4.29, 2.53, 9.61], [5.49, 14.37, 14.29], [0.49, 12.96, 3.81], [6.79, 13.55, 10.39], [14.16, 1.75, 4.76], [3.53, 9.54, 10.3], [13.63, 2.21, 11.49], [13.14, 10.75, 1.65], [1.2, 12.64, 10.34], [3.26, 2.64, 5.98]], "Te": [[3.71, 12.51, 13.78], [3.1, 14.32, 10.83], [3.32, 12.05, 1.53], [6.06, 11.3, 11.49], [5.99, 1.8, 5.09], [12.57, 8.08, 11.09], [9.44, 13.5, 10.33], [9.44, 4.72, 10.53], [10.58, 11.01, 1.04], [14.21, 8.9, 0.1], [3.42, 3.13, 13.23], [6.16, 4.96, 11.34], [1.04, 10.47, 4.46], [14.85, 0.71, 13.28], [7.68, 2.21, 8.89], [0.59, 6.17, 13.24], [12.7, 2.87, 1.15], [2.2, 7.21, 5.91], [0.43, 5.36, 2.73], [2.48, 14.68, 4.48], [4.07, 8.51, 12.91], [5.27, 8.52, 8.46], [7.6, 13.29, 0.52], [13.88, 1.01, 9.18], [13.23, 6.69, 1.41], [5.97, 5.41, 0.35], [11.94, 3.15, 5.18], [4.09, 4.51, 7.77], [0.56, 3.46, 6.5], [12.41, 12.12, 8.75], [6.79, 9.61, 1.46], [0.96, 10.83, 12.3], [1.71, 11.56, 8.02], [10.2, 7.18, 4.92], [2.83, 7.81, 1.84], [9.29, 4.64, 5.62], [13.87, 8.34, 7.1], [9.91, 6.4, 13.95], [11.66, 4.17, 8.96], [10.84, 11.02, 13.2], [3.17, 0.47, 8.17], [6.6, 13.01, 3.17], [8.65, 2.08, 14.84], [3.25, 3.89, 3.5], [6.24, 6.7, 4.45], [1.25, 3.92, 14.74], [9.26, 9.12, 10.22], [10.93, 14.48, 2.55], [8.59, 3.12, 2.48], [9.79, 6.95, 1.82], [9.87, 11.2, 4.63], [1.7, 7.47, 9.72], [10.97, 1.78, 12.01], [4.53, 1.28, 0.99], [9.5, 0.14, 6.34], [8.18, 8.47, 13.22], [1.99, 3.33, 10.84], [13.11, 9.96, 4.09], [6.28, 0.66, 12.07], [14.11, 14.22, 5.74], [14.33, 13.05, 1.4], [4.04, 10.71, 4.8], [0.1, 1.44, 2.3], [13.42, 4.83, 11.11]]}}, "density": {"method": "The volume that VASP's r²SCAN+rVV10 gave after the learned potential's quench.", "known_error": "It was about 4% under the measured density in 32 chalcogenide glasses and films.", "g_per_cm3": 5.39}, "thermal_conductivity": {"method": "Calculated by the harmonic theory of Allen and Feldman, in r²SCAN+rVV10 without spin, by our plane-wave PAW DFT code. That relaxed the cell's atoms again at its volume, to 0.003 eV/Å, and found its force constants by perturbation theory, at 300 eV and Γ. They were interpolated to 4×4×4 wavevectors, with the long-ranged forces of the Born charges. A mode's diffusivity sums its couplings to the others by the heat flux, and we gave that sum's delta function a Gaussian's standard deviation of 0.29 meV, which is four spacings of the lower half of the modes. The modes have Bose–Einstein statistics, and the structure is frozen at every temperature. Anharmonicity, the long free paths of sound waves, any electrons' heat and a film's interfaces are left out.", "known_error": "It usually reads low, and it failed its check on changes. For about 35 chalcogenide glasses and films at room temperature, it gave a median of about 0.75 of the measured value, and 0.6 to 1.15 for eight in ten. Most bulk selenides read about 0.7, as did Ge₂Sb₂Te₅, the best-measured film, while one laboratory's films and two Te-rich glasses mostly read high. It followed the changes among bulk Ge–Ga–Se glasses, but among like tellurides it did worse than assuming none. Other temperatures are unchecked, and many such glasses soften or crystallise below 600 K.", "at_300_k_w_per_m_k": 0.134, "along_x_y_and_z_at_300_k_w_per_m_k": [0.144, 0.137, 0.119], "by_temperature_w_per_m_k": {"100 K": 0.126, "150 K": 0.131, "200 K": 0.132, "250 K": 0.133, "300 K": 0.134, "400 K": 0.134, "500 K": 0.134, "600 K": 0.135}}, "dielectric_response": {"method": "Perturbation theory in r²SCAN+rVV10 by our DFT code, on one shifted k-point, with the ions' part from the harmonic modes at Γ. One soft mode can dominate that part in a cell.", "known_error": "These weren't checked against measurements, and defect levels in a quenched cell's gap can inflate them. In 99 chalcogenide cells the electronic constant was a median 6% above that of a method in VASP, and the static one 9%. In this cell, the program warned that the k-points may be too few for this response.", "electronic_dielectric_constant": 17.4, "static_dielectric_constant": 26.5, "mean_born_charges_e": {"As": 0.45, "Ge": 2.09, "Te": -0.87}}, "run_times": ["r²SCAN+rVV10 relaxation, perturbation theory with a field and Allen–Feldman sums in our DFT code (100 atoms): 2,896 s on 16 vCPUs (AMD EPYC)."]}